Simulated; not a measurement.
{"title": "On HfF₄(100), one Hf atom takes 4 CF₃COO in exchange for the surface's halide", "sort": "ligand exchange", "process": "A model of a step in thermal atomic layer etching. Materials and reagents are varied systematically, so this pair needn't be a known or workable etch.", "surface": "HfF₄(100). The reacting atom is one of the top Hf atoms, chosen for its low coordination. It starts with 6 F as neighbours, of which 1 F is terminal.", "notation": "Each energy is that of its equation's right side less the left, so it's negative where energy is released. What isn't in square brackets is a gas.", "series": [{"series": "On fluorides and fluorinated surfaces, a metal atom takes 4 CF₃COO in exchange for the surface's halide", "what_changes": "the surface", "here": "HfF₄(100)"}, {"series": "On HfF₄(100), one Hf atom takes 4 of an anionic ligand in exchange for the surface's halide", "what_changes": "the ligand", "here": "CF₃COO"}, {"series": "On HfF₄(100), one Hf atom takes one CF₃COO after another", "what_changes": "their number", "here": 4}, {"series": "On fluorides and fluorinated surfaces, a metal atom takes as many CF₃COO as its valence", "what_changes": "the surface", "here": "HfF₄(100)"}], "method": {"slab": "The slab was cut from the crystal, at r²SCAN+rVV10's lattice, as a stoichiometric and nonpolar one whose ending the learned potential PET-MAD chose. Both its sides were relaxed in r²SCAN+rVV10 before its lowest atoms were held. For this record DFT relaxed all but the 54 held atoms of the slab's 160 (Hf₃₂F₁₂₈), in a periodic cell of 12.51 by 12.51 Å at 104° (1.52 nm²) that is 32.5 Å high.", "dft": "Plane-wave PAW DFT in our DFT code, with a cutoff of 570 eV (around which the plane waves fade out), the Γ point alone, Gaussian smearing of 0.02 eV and a dipole correction. Each gas is one molecule in a box, at the same cutoff. Structures were converged on r²SCAN+rVV10's own forces, to 0.03 eV/Å unless a doubt says otherwise, by our optimiser, in which a learned potential only chooses the next point. Each energy is then a single point with a search for lower electronic states, magnetic ones included. The values in HSE06-D3(BJ), rev-vdW-DF2, RPBE and ωB97M-V are such single points on r²SCAN+rVV10's structures, and not those methods' own minima or saddles. RPBE has no dispersion term, so can put a state that dispersion binds, as it does a large adsorbed molecule, far too high. VASP 6.6.1 repeated r²SCAN+rVV10's single points, with its own PAW datasets and a cutoff of 600 eV.", "search": "Each changed surface was searched with the potential PET-MAD-S 1.6, learned from r²SCAN without spin, with D3(BJ) added, in 432 to 480 relaxations from random starts, short hot dynamics, ligands placed anew and hops of anions. Only forms in which every ligand is whole and bonded to the reacting atom, and no other metal atom has moved by over 1.6 Å, were counted. Those counts include a deeper search, from new starts and with more moves of anions, for the surface with 3 CF₃COO on its Hf atom and 3 F fewer, the surface with 4 CF₃COO on its Hf atom and 4 F fewer and the surface without its Hf atom and 4 F. For the surface with 4 CF₃COO on its Hf atom and 4 F fewer, DFT also relaxed a form that was found from another start, or on the matching slab of Zr. The vacancy was also searched without the limit on moves, which gained 0.1 eV at most. Molecules' shapes and spins were searched with the learned potential OrbMol-v2. DFT relaxed the lowest one or few of each, and its own lowest is given. A lower form may exist.", "crystal": "The bulk crystal is HfF₄ in the space group C2/c, relaxed in r²SCAN+rVV10, with a 3×3×4 mesh of k-points."}, "known_errors": ["This sort missed our check against the temperatures at which chlorosilanes and TiCl₄ begin to etch fluoride powders, which tests only an order. Over 17 cases, the energy of an atom's whole removal from one flat face in r²SCAN+rVV10 put 28 of 38 like pairs (74%) in the measured order, where the mark was 75% and chance gives 50%. Those cases rest on seven slabs, and no other ligand or sort of surface was tested.", "A search with twice the effort and another seed led DFT to a form of one of the changed surfaces over 0.1 eV lower in 11 of 46 repeated cases (by up to 1.33 eV). Those repeats were made without any deeper search. On halides, slabs with 1.5 to 2.1 times the atoms changed 12 cases' energies by 0.076 eV on average (2.1% of their mean size), and by at most 0.22. VASP, on the same structures and where it found the same total moments, changed 26 cases' energies by 0.035 eV on average (1.3% of their mean size), and by at most 0.18. A finer k-mesh changed 24 cases' energies by 0.007 eV on average (0.2% of their mean size), and by at most 0.08.", "With two or more ligands on the atom, one search alone can miss a far lower form. ", "Molecules and crystals passed our check of the changes between like cases, against measured or tabulated enthalpies, which include the vibrations that these energies lack. r²SCAN+rVV10's mean errors, with their shares of the enthalpies' mean size, were 0.17 eV (5%) for 19 sublimations of halides, 0.10 eV (9%) for 13 gaseous dimers and adducts, 0.31 eV (33%) for 9 gas reactions that each exchange two to four F for Cl (half of it from InF₃ alone) and 0.33 eV (35%) for 4 reactions that form gaseous acetylacetonates. In the first two groups its values mostly lie above the enthalpies. On r²SCAN+rVV10's structures the four shares were 4, 8, 50 and 52% in HSE06-D3(BJ); 11, 10, 39 and 46% in rev-vdW-DF2; 43, 42, 41 and 53% in RPBE; 4, 5, 35 and 24% in ωB97M-V.", "Energies are electronic ones, extrapolated to no smearing, with no zero-point, thermal or entropy terms and no spin–orbit coupling. They hold for this slab and coverage, and the slab's size wasn't varied for this case.", "These are differences between minima. No barrier was calculated, nor any decomposition of the ligands, and each gas is the one written molecule, though some would condense or form larger ones."], "values": [{"quantity": "energy to take up the last ligand from its acid", "definition": "[the surface with 3 CF₃COO on its Hf atom and 3 F fewer] + CF₃COOH → [the surface with 4 CF₃COO on its Hf atom and 4 F fewer] + HF", "eV": {"r²SCAN+rVV10": 0.66, "HSE06-D3(BJ)": 0.9, "rev-vdW-DF2": 0.79, "RPBE": 1.63, "ωB97M-V": 0.57, "r²SCAN+rVV10 in VASP": 0.68}, "agreement": "The 4 methods with dispersion agree on the sign, and span 0.33 eV, or 50% of r²SCAN+rVV10's value. RPBE, without dispersion, has the same sign as r²SCAN+rVV10."}, {"quantity": "energy for the atom to leave with its ligands", "definition": "[the surface with 4 CF₃COO on its Hf atom and 4 F fewer] → [the surface without its Hf atom and 4 F] + Hf(CF₃COO)₄", "eV": {"r²SCAN+rVV10": 4.82, "HSE06-D3(BJ)": 4.06, "rev-vdW-DF2": 3.44, "RPBE": -0.59, "ωB97M-V": 5.01, "r²SCAN+rVV10 in VASP": 4.87}, "agreement": "The 4 methods with dispersion agree on the sign, and span 1.57 eV, or 33% of r²SCAN+rVV10's value. RPBE, without dispersion, has the opposite sign to r²SCAN+rVV10."}, {"quantity": "energy for the atom to leave as its plain halide", "definition": "[the starting surface] → [the surface without its Hf atom and 4 F] + HfF₄", "eV": {"r²SCAN+rVV10": 3.65, "HSE06-D3(BJ)": 3.23, "rev-vdW-DF2": 2.69, "RPBE": 0.81, "ωB97M-V": 3.69, "r²SCAN+rVV10 in VASP": 3.75}, "agreement": "The 4 methods with dispersion agree on the sign, and span 1.00 eV, or 27% of r²SCAN+rVV10's value. RPBE, without dispersion, has the same sign as r²SCAN+rVV10."}, {"quantity": "energy of the whole removal from this site", "definition": "[the starting surface] + 4 CF₃COOH → [the surface without its Hf atom and 4 F] + Hf(CF₃COO)₄ + 4 HF", "eV": {"r²SCAN+rVV10": 4.27, "HSE06-D3(BJ)": 3.98, "rev-vdW-DF2": 3.61, "RPBE": 2.54, "ωB97M-V": 4.21, "r²SCAN+rVV10 in VASP": 4.3}, "agreement": "The 4 methods with dispersion agree on the sign, and span 0.66 eV, or 15% of r²SCAN+rVV10's value. RPBE, without dispersion, has the same sign as r²SCAN+rVV10."}, {"quantity": "energy of the whole removal from the bulk crystal", "definition": "[one Hf atom's share of the bulk crystal] + 4 CF₃COOH → Hf(CF₃COO)₄ + 4 HF", "eV": {"r²SCAN+rVV10": 3.35, "HSE06-D3(BJ)": 3.13, "rev-vdW-DF2": 2.89, "RPBE": 2.22, "ωB97M-V": 3.3}, "agreement": "The 4 methods with dispersion agree on the sign, and span 0.46 eV, or 14% of r²SCAN+rVV10's value. RPBE, without dispersion, has the same sign as r²SCAN+rVV10."}], "notes": ["In the search for the surface with 4 CF₃COO on its Hf atom and 4 F fewer, the learned potential met a form 0.66 eV below the given one, in which a ligand was no longer bonded to the reacting atom, and which DFT didn't calculate. That form was passed over, so the state may be metastable."], "states": {"about": "All of these are r²SCAN+rVV10's, unless a key names another method. An atom's number is its place in the cell, and a bonded neighbour is any atom within about 1.3 times the sum of the covalent radii. A slab's gap and edges are those of the whole thin slab at its k-points, surface states and underside included, so they aren't the material's own. Where a molecule has no bound empty level, its LUMO is a state of its box. The dipole is the whole cell's, and is positive where its positive end is on top. Numbers differ from state to state. Positions are those of the reacting atom, its ligands and their bonded neighbours, or of the atoms around a vacancy, with the vacuum along +z.", "each": [{"state": "the starting surface", "formula": "Hf₃₂F₁₂₈", "bonded_neighbours_Å": {"Hf30": "F148 1.87, F128 2.01, F134 2.02, F117 2.02, F139 2.04, F109 2.11"}, "bonds_that_tie_it_to_the_surface_Å": {"Hf30": [2.01, 2.02, 2.02, 2.04, 2.11]}, "bader_charges_e": {"Hf30": 2.91}, "gap_eV": {"r²SCAN+rVV10": 6.05, "HSE06-D3(BJ)": 7.61}, "band_edges_from_the_vacuum_eV": {"r²SCAN+rVV10": {"highest_filled": -10.83, "lowest_empty": -4.78}, "HSE06-D3(BJ)": {"highest_filled": -11.99, "lowest_empty": -4.38}}, "dipole_e_Å": 0.0, "positions_Å": "Hf30 4.20 6.51 17.83; F109 5.38 6.00 16.17; F117 4.10 4.52 18.15; F128 5.95 7.34 18.35; F134 3.69 8.34 17.14; F139 2.76 6.08 16.46; F148 3.32 6.80 19.46"}, {"state": "the surface with 3 CF₃COO on its Hf atom and 3 F fewer", "formula": "Hf₃₂C₆O₆F₁₃₄", "other_starts_relaxed_by_dft_lie_higher_by_eV": [0.01, 0.09, 0.58], "bonded_neighbours_Å": {"Hf30": "F133 2.06, F141 2.09, F109 2.10, F138 2.10, F117 2.11, O171 2.13, O158 2.13, O178 2.20"}, "bonds_that_tie_it_to_the_surface_Å": {"Hf30": [2.06, 2.09, 2.1, 2.1, 2.11]}, "ligands'_bonds_to_metal_atoms_Å": ["CF₃COO: O158–Hf30 2.13, O164–Hf21 2.13", "CF₃COO: O165–Hf24 2.17, O171–Hf30 2.13", "CF₃COO: O172–Hf29 2.07, O178–Hf30 2.20"], "rise_from_its_starting_place_Å": 0.01, "bader_charges_e": {"Hf30": 2.93, "O158": -1.25, "O164": -1.25, "O165": -1.25, "O171": -1.26, "O172": -1.25, "O178": -1.23, "sum over the ligands": -2.07}, "gap_eV": {"r²SCAN+rVV10": 5.1, "HSE06-D3(BJ)": 6.51}, "dipole_e_Å": 0.36}, {"state": "the surface with 4 CF₃COO on its Hf atom and 4 F fewer", "formula": "Hf₃₂C₈O₈F₁₃₆", "other_starts_relaxed_by_dft_lie_higher_by_eV": [0.19, 0.19, 0.19, 0.39], "bonded_neighbours_Å": {"Hf30": "F117 2.10, F134 2.11, F128 2.14, F139 2.16, F109 2.22, O157 2.17, O170 2.19, O178 2.23, O177 2.42"}, "bonds_that_tie_it_to_the_surface_Å": {"Hf30": [2.1, 2.11, 2.14, 2.16, 2.22]}, "ligands'_bonds_to_metal_atoms_Å": ["CF₃COO: O157–Hf30 2.17, O163–Hf21 2.11", "CF₃COO: O164–Hf29 2.07, O170–Hf30 2.19", "CF₃COO: O171–Hf32 2.07, O177–Hf30 2.42", "CF₃COO: O178–Hf30 2.23, O184–Hf24 2.10"], "rise_from_its_starting_place_Å": 0.2, "bader_charges_e": {"Hf30": 2.96, "O157": -1.25, "O163": -1.25, "O164": -1.25, "O170": -1.23, "O171": -1.24, "O177": -1.25, "O178": -1.22, "O184": -1.26, "sum over the ligands": -2.79}, "gap_eV": {"r²SCAN+rVV10": 4.64, "HSE06-D3(BJ)": 6.04}, "band_edges_from_the_vacuum_eV": {"r²SCAN+rVV10": {"highest_filled": -8.97, "lowest_empty": -4.33}, "HSE06-D3(BJ)": {"highest_filled": -9.95, "lowest_empty": -3.9}}, "dipole_e_Å": 0.38, "positions_Å": "Hf21 7.61 8.75 17.83; Hf24 3.04 2.64 17.87; Hf29 2.63 10.13 16.92; Hf30 4.17 6.53 18.03; Hf32 -0.91 8.06 16.92; F109 5.48 6.00 16.32; F117 4.12 4.44 17.81; F128 5.69 8.00 17.68; F134 3.40 8.23 17.05; F139 2.89 6.01 16.38; O157 5.97 5.82 19.01; C158 7.09 6.14 19.46; C159 7.63 5.25 20.61; F160 8.49 5.93 21.37; F161 6.63 4.82 21.37; F162 8.25 4.20 20.08; O163 7.86 7.05 19.06; O164 3.12 9.96 18.93; C165 3.80 9.24 19.73; C166 4.19 9.97 21.04; F167 4.78 11.13 20.75; F168 3.07 10.23 21.73; F169 4.99 9.23 21.78; O170 4.13 8.06 19.60; O171 -0.30 7.41 18.80; C172 0.83 7.08 19.28; C173 0.84 7.02 20.83; F174 1.95 7.58 21.32; F175 -0.21 7.61 21.36; F176 0.83 5.72 21.20; O177 1.84 6.81 18.63; O178 3.66 5.59 19.99; C179 3.09 4.54 20.30; C180 3.22 4.08 21.78; F181 2.12 3.46 22.19; F182 4.25 3.22 21.84; F183 3.46 5.11 22.59; O184 2.44 3.75 19.55"}, {"state": "CF₃COOH", "formula": "C₂HO₂F₃", "bonded_neighbours_Å": {"H1": "O2 0.97"}, "bader_charges_e": {"H1": 0.61, "O8": -1.18}}, {"state": "HF", "formula": "HF", "bonded_neighbours_Å": {"H1": "F2 0.92"}, "bader_charges_e": {"H1": 0.72, "F2": -0.72}}, {"state": "the surface without its Hf atom and 4 F", "formula": "Hf₃₁F₁₂₄", "other_starts_relaxed_by_dft_lie_higher_by_eV": [0.05, 0.13, 0.31], "bonded_neighbours_Å": {"F136": "Hf30 1.91", "F115": "Hf24 1.88", "Hf21": "F126 1.88, F138 1.89, F108 2.01, F109 2.11, F125 2.13, F112 2.14", "Hf24": "F115 1.88, F140 1.89, F141 2.03, F116 2.07, F121 2.11, F130 2.13", "Hf29": "F143 1.86, F129 2.03, F123 2.05, F128 2.06, F127 2.06, F137 2.08", "Hf22": "F52 2.02, F50 2.03, F112 2.04, F53 2.04, F45 2.08, F118 2.08, F111 2.09", "F126": "Hf21 1.88", "Hf25": "F139 1.88, F131 1.91, F122 2.13, F141 2.14, F117 2.15, F114 2.16, F108 2.20"}, "gap_eV": {"r²SCAN+rVV10": 5.8, "HSE06-D3(BJ)": 7.39}, "dipole_e_Å": -0.1, "positions_Å": "Hf21 -1.84 -3.47 17.81; Hf22 -2.16 -6.42 15.01; Hf24 2.93 2.53 17.92; Hf25 -0.41 0.39 17.89; Hf29 2.57 10.26 16.90; F115 2.97 4.06 19.01; F126 -1.27 -4.56 19.22; F136 2.88 6.15 16.21"}, {"state": "Hf(CF₃COO)₄", "formula": "HfC₈O₈F₁₂", "bonded_neighbours_Å": {"Hf1": "8 O at 2.18 to 2.21, C24 2.53, C17 2.53, C10 2.53, C3 2.53"}, "bader_charges_e": {"Hf1": 2.75, "O2": -1.2, "O8": -1.22, "O9": -1.22, "O15": -1.2, "O16": -1.22, "O22": -1.2, "O23": -1.22, "O29": -1.2}, "homo_lumo_gap_eV": {"r²SCAN+rVV10": 5.1, "HSE06-D3(BJ)": 6.5}, "positions_Å": "Hf1 10.67 9.84 10.31; O2 12.04 8.29 9.53; C3 11.23 8.06 8.60; C4 11.53 7.00 7.53; F5 10.55 6.09 7.52; F6 11.57 7.58 6.32; F7 12.69 6.39 7.76; O8 10.14 8.71 8.52; O9 10.00 8.21 11.60; C10 8.80 8.59 11.47; C11 7.69 7.80 12.19; F12 7.66 6.55 11.70; F13 7.96 7.74 13.50; F14 6.51 8.36 12.01; O15 8.53 9.60 10.77; O16 10.59 11.26 11.97; C17 11.72 10.85 12.38; C18 12.32 11.50 13.64; F19 11.48 11.34 14.67; F20 12.49 12.81 13.43; F21 13.50 10.96 13.95; O22 12.33 9.94 11.77; O23 11.96 11.17 9.15; C24 10.95 11.84 8.79; C25 11.16 13.05 7.86; F26 11.72 12.63 6.72; F27 11.98 13.92 8.45; F28 10.01 13.65 7.58; O29 9.80 11.52 9.18"}, {"state": "HfF₄", "formula": "HfF₄", "bonded_neighbours_Å": {"Hf1": "F5 1.89, F2 1.89, F4 1.89, F3 1.89"}, "bader_charges_e": {"Hf1": 2.78, "F5": -0.69}}]}, "run_times": ["r²SCAN+rVV10 relaxation in our DFT code, with the learned potential PET-MAD choosing the steps, 18 runs (155 to 184 atoms): 59 to 1,270 s each on 16 vCPUs (AMD EPYC, AMD EPYC 9755, Intel Xeon).", "r²SCAN+rVV10 single point in our DFT code, with a search for lower electronic states, 18 runs (155 to 184 atoms): 144 to 737 s each on 16 vCPUs (AMD EPYC, AMD EPYC 9755, Intel Xeon, Intel Xeon Platinum 8259CL).", "search for low forms with the learned potential PET-MAD and D3(BJ), 9 runs (155 to 184 atoms): 1,809 to 6,735 s each on 16 vCPUs (AMD EPYC, Intel Xeon).", "search for low forms with the learned potential PET-MAD and D3(BJ), 3 runs (155 to 160 atoms): 2,916 to 3,122 s each on 32 vCPUs (AMD EPYC).", "rev-vdW-DF2 single point in our DFT code, with a search for lower electronic states, 5 runs (155 to 184 atoms): 68 to 146 s each on 16 vCPUs (AMD EPYC, Intel Xeon 6975P-C).", "RPBE single point in our DFT code, with a search for lower electronic states, 5 runs (155 to 184 atoms): 55 to 178 s each on 16 vCPUs (AMD EPYC, Intel Xeon, Intel Xeon 6975P-C).", "HSE06-D3(BJ) single point in our DFT code, with a search for lower electronic states, 2 runs (155 to 160 atoms): 26 to 29 s each on one H200.", "ωB97M-V single point in our DFT code, with a search for lower electronic states, 2 runs (155 to 160 atoms): 72 to 75 s each on one H200.", "HSE06-D3(BJ) single point in our DFT code, with a search for lower electronic states, 3 runs (155 to 184 atoms): 26 to 33 s each on one H100.", "ωB97M-V single point in our DFT code, with a search for lower electronic states, 3 runs (155 to 184 atoms): 77 to 97 s each on one H100.", "search for a molecule's low forms with the learned potential OrbMol-v2, 4 runs (2 to 29 atoms): 16 to 322 s each on 8 vCPUs (AMD EPYC, Intel Xeon).", "r²SCAN+rVV10 relaxation of a molecule in our DFT code, with the learned potential OrbMol-v2 choosing the steps, 4 runs (2 to 29 atoms): 12 to 64 s each on 16 vCPUs (AMD EPYC).", "r²SCAN+rVV10 single point of a molecule in our DFT code, with a search for lower electronic states, 3 runs (2 to 8 atoms): 32 to 57 s each on 8 vCPUs (AMD EPYC).", "rev-vdW-DF2 single point of a molecule in our DFT code, with a search for lower electronic states, 3 runs (2 to 8 atoms): 18 to 27 s each on 8 vCPUs (AMD EPYC).", "RPBE single point of a molecule in our DFT code, with a search for lower electronic states, 3 runs (2 to 8 atoms): 9 to 14 s each on 8 vCPUs (AMD EPYC).", "HSE06-D3(BJ) single point of a molecule in our DFT code, with a search for lower electronic states, 2 runs (5 to 8 atoms): 11 to 15 s each on one H200.", "ωB97M-V single point of a molecule in our DFT code, with a search for lower electronic states (8 atoms): 19 s on one H200.", "HSE06-D3(BJ) single point of a molecule in our DFT code, with a search for lower electronic states (2 atoms): 19 s on 8 vCPUs (AMD EPYC).", "ωB97M-V single point of a molecule in our DFT code, with a search for lower electronic states (2 atoms): 66 s on 8 vCPUs (AMD EPYC).", "r²SCAN+rVV10 single point of a molecule in our DFT code, with a search for lower electronic states (29 atoms): 78 s on 16 vCPUs (AMD EPYC).", "rev-vdW-DF2 single point of a molecule in our DFT code, with a search for lower electronic states (29 atoms): 128 s on 16 vCPUs (Intel Xeon).", "RPBE single point of a molecule in our DFT code, with a search for lower electronic states (29 atoms): 56 s on 16 vCPUs (Intel Xeon).", "HSE06-D3(BJ) single point of a molecule in our DFT code, with a search for lower electronic states (29 atoms): 154 s on 16 vCPUs (AMD EPYC).", "ωB97M-V single point of a molecule in our DFT code, with a search for lower electronic states (29 atoms): 337 s on 16 vCPUs (AMD EPYC).", "ωB97M-V single point of a molecule in our DFT code, with a search for lower electronic states (5 atoms): 17 s on one H100.", "r²SCAN+rVV10 single point of the bulk crystal in our DFT code, with a search for lower electronic states (30 atoms): 32 s on 16 vCPUs (AMD EPYC).", "rev-vdW-DF2 single point of the bulk crystal in our DFT code, with a search for lower electronic states (30 atoms): 13 s on 16 vCPUs (AMD EPYC).", "RPBE single point of the bulk crystal in our DFT code, with a search for lower electronic states (30 atoms): 12 s on 16 vCPUs (AMD EPYC).", "HSE06-D3(BJ) single point of the bulk crystal in our DFT code, with a search for lower electronic states (30 atoms): 26 s on one H200.", "ωB97M-V single point of the bulk crystal in our DFT code, with a search for lower electronic states (30 atoms): 43 s on one H200."]}